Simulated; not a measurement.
{"formula": "PdBi2", "space_group": "C2/m", "property": "Bader charges", "method": {"name": "r²SCAN, with Bader's analysis of the density", "program": "our DFT code", "known_error": "In our tests on over 100 crystals, our DFT code's and VASP's mean charges of an element differed by 0.01 e in the median, and by about 0.3 e at most, in perchlorates, where our DFT code's match a calculation with all the electrons."}, "notes": ["Sites are numbered by element in the order of the structure's list, and are given only where an element's atoms differ by 0.05 e or more.", "A Bader charge is not an oxidation state: in a salt it's usually smaller, and in an alloy it also counts how the atoms share the space.", "Our own script averages the atoms' charges, and gives any maximum of the density on a bond between two like atoms of a non-metal or metalloid to those atoms.", "Electrons between the atoms, as in an electride, count as an atom's unless the density has a maximum there.", "The values leave out spin–orbit coupling.", "The remaining notes are on the crystal's structure and ground state.", "A real form can lie above another if it is made at high pressure or temperature. DFT can also misrank two forms, as r²SCAN puts rutile above anatase, and hcp Co above bcc."], "values": {"mean_charges_e": {"Pd": -0.51, "Bi": 0.25}, "charges_of_unlike_sites_e": {"Bi1": 0.34, "Bi2": 0.17}, "mean_basin_volumes_Å3": {"Pd": 19.2, "Bi": 28.9}}, "structure": {"cell": {"a": 12.876, "b": 4.298, "c": 5.719, "beta": 103.32}, "sites": [["Pd", "4i", 0.2221, 0, 0.33], ["Bi", "4i", 0.1607, 0, 0.8147], ["Bi", "4i", 0.427, 0, 0.7055]], "relaxed_in": "r²SCAN", "starting_structure": "a measured one from the Crystallography Open Database"}, "ground_state": {"method": "r²SCAN", "program": "our DFT code", "energy_above_hull_meV_per_atom": 18, "magnetic_order": "none"}, "notes_on_the_results": {"notes": ["The remaining notes are on the crystal's structure and ground state.", "The crystal lies 18 meV per atom above another structure of this formula, one from Alexandria in space group Fm-3m."]}, "run_times": {"this_property": ["Our DFT code, r²SCAN single point with Bader charges (6 atoms, 588 k-points): 28 s on 4 vCPUs (AMD EPYC)."]}}